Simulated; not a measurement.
{"formula": "Cd2Si2As3P", "space_group": "C2", "property": "Seebeck coefficient against doping and temperature", "of": {"carriers": "electrons"}, "method": {"name": "Boltzmann equation at a constant relaxation time, on r²SCAN's bands with spin–orbit coupling", "program": "The DFT code and BoltzTraP2 26.3.1"}, "notes": ["BoltzTraP2 interpolated the bands from 560 k-points that symmetry leaves distinct, and misses further points near the edges by about 3 meV.", "Each mass is that of one parabolic band with as many electrons and the same conductivity or Seebeck coefficient.", "The values without an axis are for grains of all orientations side by side. In so low a symmetry the axes are the conductivity's principal ones, which are found anew at each doping and temperature.", "While one sign of carrier conducts, the coefficient depends on how the relaxation time changes with energy, and not on its length. The second set of values has scattering in proportion to the density of states, which in doped crystals missed measurements by more, nearly always falling short, and sometimes had the wrong sign.", "Doping only moves the Fermi level in the static crystal's bands, which is crude at 10²¹ per cm³. Phonon drag and polarons are left out, and whether the crystal can be so doped or so heated isn't calculated.", "The remaining notes are on the crystal's structure and ground state.", "The gap in r²SCAN is typically 20 to 30% too narrow, by our tests."], "caution": "Some of these results are doubtful; see the notes after them.", "structure": {"cell": {"a": 12.241, "b": 5.881, "c": 5.841, "beta": 117.92}, "sites": [["Cd", "4c", 0.1211, 0, 0.8625], ["Si", "4c", 0.1229, 0.5128, 0.378], ["As", "2a", 0, 0.3002, 0], ["As", "4c", 0.2496, 0.7607, 0.2888], ["P", "2b", 0, 0.7113, 0.5]], "relaxed_in": "r²SCAN", "starting_structure": "a calculated one from the Open Quantum Materials Database"}, "values": {"net_doping_per_cm3": [1e+18, 1e+19, 1e+20, 1e+21], "seebeck_coefficient_microvolt_per_K": {"300 K": [-273, -141, -86, -46], "600 K": [-458, -285, -172, -85], "900 K": [-590, -400, -242, -117]}, "seebeck_coefficient_with_scattering_by_density_of_states_microvolt_per_K": {"300 K": [-178, -38, -8, -17], "600 K": [-302, -127, -37, -23], "900 K": [-399, -211, -76, -27]}, "seebeck_coefficient_by_axis_microvolt_per_K": {"best conducting": {"300 K": [-277, -144, -83, -45], "600 K": [-456, -280, -166, -85], "900 K": [-583, -392, -234, -117]}, "second": {"300 K": [-280, -145, -81, -43], "600 K": [-458, -282, -165, -82], "900 K": [-584, -393, -236, -114]}, "third": {"300 K": [-257, -133, -99, -50], "600 K": [-463, -296, -190, -90], "900 K": [-608, -418, -259, -122]}}, "conductivity_over_relaxation_time_1e18_per_ohm_m_s": {"300 K": [0.14, 1.1, 8.5, 71], "600 K": [0.1, 0.94, 8.2, 69], "900 K": [0.084, 0.83, 7.7, 64]}, "conductivity_over_relaxation_time_by_axis_1e18_per_ohm_m_s": {"best conducting": {"300 K": [0.15, 1.2, 9.4, 73], "600 K": [0.11, 1.1, 9.0, 70], "900 K": [0.091, 0.9, 8.2, 65]}, "second": {"300 K": [0.14, 1.2, 9.4, 72], "600 K": [0.11, 1.0, 8.9, 69], "900 K": [0.091, 0.9, 8.2, 64]}, "third": {"300 K": [0.11, 0.77, 6.7, 69], "600 K": [0.078, 0.73, 6.8, 66], "900 K": [0.07, 0.69, 6.7, 62]}}, "undoped_seebeck_coefficient_microvolt_per_K": {"900 K": -294}, "undoped_seebeck_coefficient_with_scattering_by_density_of_states_microvolt_per_K": {"900 K": -556}, "undoped_seebeck_coefficient_by_axis_microvolt_per_K": {"best conducting": {"900 K": -240}, "second": {"900 K": -357}, "third": {"900 K": -287}}, "undoped_conductivity_over_relaxation_time_1e18_per_ohm_m_s": {"900 K": 0.001}, "undoped_conductivity_over_relaxation_time_by_axis_1e18_per_ohm_m_s": {"best conducting": {"900 K": 0.0011}, "second": {"900 K": 0.001}, "third": {"900 K": 0.00089}}, "undoped_carriers_of_each_sign_per_cm3": {"900 K": 8000000000000000.0}, "fermi_level_above_the_conduction_band_bottom_eV": {"300 K": [-0.01, 0.08, 0.23, 0.46], "600 K": [-0.11, 0.02, 0.19, 0.44], "900 K": [-0.25, -0.07, 0.14, 0.42]}, "conductivity_mass_in_electron_masses": {"300 K": [0.21, 0.27, 0.33, 0.39], "600 K": [0.28, 0.3, 0.34, 0.41], "900 K": [0.33, 0.34, 0.37, 0.44]}, "seebeck_mass_in_electron_masses": {"300 K": [0.18, 0.26, 0.65, 1.5], "600 K": [0.38, 0.45, 0.81, 1.5], "900 K": [0.71, 0.75, 0.98, 1.5]}, "highest_power_factor_over_relaxation_time_1e10_W_per_m_K2_s": {"300 K": 16, "600 K": 51, "900 K": 88}, "doping_at_that_power_factor_per_cm3": {"300 K": 7e+20, "600 K": 8e+20, "900 K": 9e+20}, "seebeck_coefficient_at_that_power_factor_microvolt_per_K": {"300 K": -54, "600 K": -93, "900 K": -124}, "with_a_coefficient_of_at_least_100_microvolt_per_K": {"highest_power_factor_over_relaxation_time_1e10_W_per_m_K2_s": {"300 K": 4.1, "600 K": 50}, "doping_at_that_power_factor_per_cm3": {"300 K": 4e+19, "600 K": 7e+20}, "seebeck_coefficient_at_that_power_factor_microvolt_per_K": {"300 K": -101, "600 K": -101}}, "gap_of_these_bands_eV": 1.35}, "ground_state": {"method": "r²SCAN", "program": "dft", "energy_above_hull_meV_per_atom": 3, "magnetic_order": "none"}, "notes_on_the_results": {"notes": ["The bands have a gap of 1.35 eV, against a gap of 1.38 eV without spin–orbit coupling.", "Within 0.3 eV of their bottom, the conduction bands have minima at Γ (one valley), at Γ (one valley, 0.11 eV higher), at a point near k = (0.81, 0, 0.19) (2 valleys, 0.22 eV higher) and at the zone-boundary point k = (0.5, 0.5, −0.5) (2 valleys, 0.27 eV higher). Here k is in the reciprocal axes of the conventional cell. Valleys with a barrier of under 15 meV between them count as one.", "The undoped values hang on the gap, and the coefficient above all on the assumption that electrons and holes have the same relaxation time. At 900 K they hold only for a perfect crystal, since a real one's defects can outnumber so few carriers. At 300 and 600 K the gap is too wide for the sums to give them.", "The highest power factor is sought among the dopings of 10¹⁷ to 10²¹ per cm³ that give the coefficient the carriers' own sign, and leave the Fermi level within 0.5 eV of the gap. At 300 and 600 K its coefficient is under 100 μV/K in size, so the carriers' own conduction of heat would leave a poor thermoelectric."], "on_the_method": {"known_error": "In our only tests with gaps over 1 eV in r²SCAN, on three oxides and TiCoSb, whose gaps reach 2.2 eV, it fell short of all 14 measured coefficients, typically by a third."}}, "run_times": {"this_property": ["r²SCAN+SOC single point with band energies, 4 runs (8 atoms, 60 k-points): from 16 s (bands at 37 k-points) to 80 s (bands at 257 k-points) on 16 vCPUs (AMD EPYC), summing to 3.2 min.", "BoltzTraP2, band interpolation and Boltzmann transport (8 atoms, 16 bands, 560 irreducible k-points): 29 s on 4 vCPUs (Intel Xeon).", "BoltzTraP2, band interpolation and search for valleys (8 atoms, 16 bands, 560 irreducible k-points): 30 s on 4 vCPUs (Intel Xeon).", "Together these used 55 vCPU-minutes."]}}